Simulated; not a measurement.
{"material": "A free film of monoclinic (P2₁/c) HfO2 with (-111) faces, 6 layers of cations thick, at its crystal's own lattice, bare, doped with 1 × (1 Ti for Hf) in the cell", "series": ["A free film of monoclinic (P2₁/c) HfO2 with (-111) faces, 6 layers of cations thick, at its crystal's own lattice, bare, doped with 1 × (a dopant's neutral group) in the cell. What changes is the dopant.", "A free film of a compound in the phase monoclinic (P2₁/c) with (-111) faces, 6 layers of cations thick, at its crystal's own lattice, bare, doped with 1 × (1 Ti for the host's cation) in the cell. What changes is the compound.", "A free film of monoclinic (P2₁/c) HfO2 with (-111) faces, 6 layers of cations thick, at its crystal's own lattice, with both faces ended alike, doped with 1 × (1 Ti for Hf) in the cell. What changes is the ending.", "A free film of HfO2, 6 layers of cations thick, with 4 in each, at its crystal's own lattice, doped with 1 × (1 Ti for Hf) in the cell. What changes is the phase and its face."], "method": "Plane-wave PAW DFT in VASP 6.6.1, with static nuclei and a 600 eV cutoff, on a neutral periodic film of Hf23TiO48 with 14 Å of vacuum and a dipole correction. It was cut from the crystal's r²SCAN+rVV10 structure (indexed on a cell of 5.087, 5.183 and 5.249 Å at 90.0°, 99.3° and 90.0°), with a face of 6.693 × 7.262 Å at 63.7°. Energies are on a 1×2 k-mesh that is shifted off Γ. Levels are on a 2×2 one with Γ, which can miss a band's edge, and so are HSE06's energies, as differences from r²SCAN+rVV10's. One-shot HSE06 is HSE06's energy and levels on r²SCAN+rVV10's orbitals, without self-consistency. There is no vibrational energy, substrate or electrode. The cell has 24 cation sites, 4 in each layer, so the dopants aren't dilute. At each depth the learned potential PET-MAD, with an electrostatic term of ours, searched their sites and surroundings, from the undoped film's r²SCAN+rVV10 structure. The dopants stay in the named layers of cations, or for an anion beside them, and anything that only balances their charge may lie about a layer further. The middle is only 2 layers under a face's, so it isn't the bulk. It is both central layers, which dopants may share, so the sign of the vacuum's step there can depend on which the search took. r²SCAN+rVV10 relaxed the lowest few, with every atom free and steps from PET-MAD, and the other functionals' values are single points on the lowest that keeps the phase, or failing that the lowest. For the solution energy the undoped film takes up 1 cation of rutile TiO2 and gives off 1 cation of monoclinic HfO2. By our own mark, a doped film keeps its phase if the bonds of the half of its cations that lie furthest from the dopants are, as vectors, within 0.16 Å of the undoped film's on average.", "known_errors": ["r²SCAN+rVV10's segregation energies, against 4 estimated from annealed surfaces (Y in ZrO2 and Al2O3, Ca in MgO and Mg in Al2O3): 143% off on average (our mark is 50%), and 3 are too large in size; 4 of 4 have the right sign. This missed our marks. Their trends across dopants, and the solution energies, are unchecked.", "The crystals' ionisation energies in HSE06, one-shot or self-consistent, against 9 from photoemission on oxides and GaN: 7% off on average (our mark is 10%), and 3 are too large in size; the changes between them are 71% off (mark 50%), and 24 of 27 go the right way. This missed our marks.", "A search with twice the effort, from another seed, found a lower form, by over 0.05 eV a cell, in 3 of 35 of the dopants' depths that keep their phase. The largest gain was 1.05 eV a cell, or 70% of their mean solution energy.", "In PBEsol, Quantum ESPRESSO's energies for each area differ from VASP's by 1.1% on average, in 82 of our bare films.", "On average over the 348 of our bare HfO2 films that had both, one-shot HSE06 differs from self-consistent HSE06 by 0.3% in the energy for each area, +0.05 eV (+0.6%) in the ionisation energy and +0.13 eV (+2.5%) in the gap.", "Another code, our DFT code, with its own PAW files, puts the polar, antipolar and tetragonal crystals' r²SCAN+rVV10 energies over the monoclinic's within 2.1 meV per cation of VASP's, and within 3.5%.", "A dopant's own empty level may be further off. One-shot gaps are wider than self-consistent ones by 10% in TiO2, 32% in CeO2, and within 5% of them in our other compounds that had both.", "A doped film often has several nearly tied forms, and which is lowest can change the vacuum's step by 1 eV, or as much as its whole size."], "thickness_at_the_crystal's_density_nm": 1.88, "segregation_energy_eV_per_Ti": {"about": "The film's energy with the dopants there, over that with them in its middle.", "in the top layer": {"r²SCAN+rVV10": -0.275, "r²SCAN": -0.258, "PBEsol": -0.242, "LDA": -0.243, "one-shot HSE06": -0.274, "methods_agree_on_the_sign": "yes"}, "in the second layer": {"r²SCAN+rVV10": 0.008, "r²SCAN": 0.025, "PBEsol": 0.017, "LDA": -0.003, "one-shot HSE06": 0.035, "methods_agree_on_the_sign": "too close to tell"}}, "about_the_edges": "Against the vacuum beside each face. The film's own edges are its last filled and first empty levels, wherever in the film they lie.", "the_undoped_film's_own_edges_eV": {"r²SCAN+rVV10": {"top": {"ionisation_energy": 6.85, "electron_affinity": 2.66}, "bottom": {"ionisation_energy": 6.85, "electron_affinity": 2.66}, "gap": 4.19}, "one-shot HSE06": {"top": {"ionisation_energy": 7.6, "electron_affinity": 2.2}, "bottom": {"ionisation_energy": 7.6, "electron_affinity": 2.19}, "gap": 5.4}}, "about_the_sites": "Coordinations are Hoppe's effective ones, with their weighted bond lengths, and charges are Bader's.", "with_the_dopants": {"in the top layer": {"search": "PET-MAD relaxed 178 starts, of which 0 left the phase, and r²SCAN+rVV10 relaxed 3. Of PET-MAD's starts, 4 came from the forms that like dopants or hosts take. The others ended +0.06 and +0.07 eV from this one.", "r²SCAN+rVV10_change_in_the_bonds_far_from_them_A": 0.0, "that_change_in_each_layer_from_the_top_A": [0.14, 0.03, 0.01, 0.0, 0.0, 0.0], "solution_energy_eV_per_Ti": {"r²SCAN+rVV10": 0.052, "r²SCAN": 0.056, "PBEsol": 0.038, "LDA": 0.097, "one-shot HSE06": 0.099, "methods_agree_on_the_sign": "yes"}, "change_from_the_undoped_film_in_the_top's_vacuum_over_the_bottom's_eV": {"r²SCAN+rVV10": 0.15, "r²SCAN": 0.15, "PBEsol": 0.14, "LDA": 0.14}, "the_film's_own_edges_eV": {"r²SCAN+rVV10": {"top": {"ionisation_energy": 7.0, "electron_affinity": 3.58}, "bottom": {"ionisation_energy": 6.85, "electron_affinity": 3.43}, "gap": 3.42}, "one-shot HSE06": {"top": {"ionisation_energy": 7.75, "electron_affinity": 2.67}, "bottom": {"ionisation_energy": 7.6, "electron_affinity": 2.51}, "gap": 5.09}}, "r²SCAN+rVV10_sites": [{"what": "Ti", "depth_under_the_top_layer_A": -0.29, "coordination": 3.1, "bond_A": 1.834, "bader_charge_e": 2.26}]}, "in the second layer": {"search": "PET-MAD relaxed 180 starts, of which 0 left the phase, and r²SCAN+rVV10 relaxed 2. Of PET-MAD's starts, 6 came from the forms that like dopants or hosts take. The others ended +0.02 eV from this one.", "r²SCAN+rVV10_change_in_the_bonds_far_from_them_A": 0.0, "that_change_in_each_layer_from_the_top_A": [0.05, 0.08, 0.02, 0.01, 0.0, 0.0], "solution_energy_eV_per_Ti": {"r²SCAN+rVV10": 0.334, "r²SCAN": 0.339, "PBEsol": 0.297, "LDA": 0.336, "one-shot HSE06": 0.407, "methods_agree_on_the_sign": "yes"}, "change_from_the_undoped_film_in_the_top's_vacuum_over_the_bottom's_eV": {"r²SCAN+rVV10": 0.04, "r²SCAN": 0.04, "PBEsol": 0.04, "LDA": 0.04}, "the_film's_own_edges_eV": {"r²SCAN+rVV10": {"top": {"ionisation_energy": 6.82, "electron_affinity": 3.88}, "bottom": {"ionisation_energy": 6.78, "electron_affinity": 3.84}, "gap": 2.94}, "one-shot HSE06": {"top": {"ionisation_energy": 7.57, "electron_affinity": 2.89}, "bottom": {"ionisation_energy": 7.53, "electron_affinity": 2.85}, "gap": 4.68}}, "r²SCAN+rVV10_sites": [{"what": "Ti", "depth_under_the_top_layer_A": 2.8, "coordination": 5.7, "bond_A": 2.005, "bader_charge_e": 2.34}]}, "in the middle": {"search": "PET-MAD relaxed 181 starts, of which 0 left the phase, and r²SCAN+rVV10 relaxed 2. Of PET-MAD's starts, 7 came from the forms that like dopants or hosts take. The others ended +0.04 eV from this one.", "r²SCAN+rVV10_change_in_the_bonds_far_from_them_A": 0.02, "that_change_in_each_layer_from_the_top_A": [0.01, 0.01, 0.02, 0.08, 0.04, 0.03], "solution_energy_eV_per_Ti": {"r²SCAN+rVV10": 0.326, "r²SCAN": 0.314, "PBEsol": 0.28, "LDA": 0.34, "one-shot HSE06": 0.372, "methods_agree_on_the_sign": "yes"}, "change_from_the_undoped_film_in_the_top's_vacuum_over_the_bottom's_eV": {"r²SCAN+rVV10": -0.1, "r²SCAN": -0.1, "PBEsol": -0.1, "LDA": -0.1}, "the_film's_own_edges_eV": {"r²SCAN+rVV10": {"top": {"ionisation_energy": 6.74, "electron_affinity": 3.85}, "bottom": {"ionisation_energy": 6.84, "electron_affinity": 3.95}, "gap": 2.89}, "one-shot HSE06": {"top": {"ionisation_energy": 7.5, "electron_affinity": 2.86}, "bottom": {"ionisation_energy": 7.6, "electron_affinity": 2.96}, "gap": 4.64}}, "r²SCAN+rVV10_sites": [{"what": "Ti", "depth_under_the_top_layer_A": 9.73, "coordination": 5.5, "bond_A": 2.001, "bader_charge_e": 2.33}]}}, "r²SCAN+rVV10_structure_with_the_dopants_in_the_top_layer": {"cell_A": [[6.693, 0.0, 0.0], [3.221, 6.509, 0.0], [0.0, 0.0, 32.1]], "fractional_positions": {"O": "0.4565 0.8485 0.7823; 0.8509 0.9797 0.7697; 0.3996 0.4797 0.7655; 0.0954 0.1486 0.7520; 0.8274 0.5190 0.7507; 0.4971 0.1581 0.7227; 0.0506 0.6912 0.7169; 0.4074 0.8130 0.7069; 0.7878 0.2376 0.6863; 0.1518 0.3452 0.6747; 0.7063 0.8670 0.6686; 0.3919 0.5161 0.6533; 0.1138 0.8952 0.6408; 0.7987 0.5391 0.6270; 0.3559 0.0655 0.6204; 0.7179 0.1841 0.6090; 0.0982 0.5897 0.5881; 0.4552 0.7139 0.5767; 0.0145 0.2385 0.5699; 0.6966 0.8860 0.5568; 0.4200 0.2605 0.5425; 0.1030 0.9077 0.5293; 0.6616 0.4325 0.5228; 0.0171 0.5581 0.5110; 0.4052 0.9542 0.4905; 0.7606 0.0798 0.4788; 0.3192 0.6051 0.4722; 0.0019 0.2523 0.4593; 0.7252 0.6263 0.4445; 0.4080 0.2739 0.4318; 0.9667 0.7985 0.4249; 0.3228 0.9248 0.4132; 0.7064 0.3243 0.3926; 0.0678 0.4449 0.3813; 0.6234 0.9736 0.3744; 0.3092 0.6175 0.3617; 0.0301 0.9956 0.3472; 0.7166 0.6420 0.3338; 0.2709 0.1682 0.3266; 0.6290 0.2808 0.3148; 0.0209 0.6885 0.2954; 0.3718 0.8201 0.2846; 0.9260 0.3459 0.2781; 0.6028 0.9896 0.2546; 0.3352 0.3519 0.2457; 0.0349 0.0184 0.2350; 0.5686 0.5321 0.2314; 0.9472 0.6628 0.2177", "Ti": "0.2308 0.8556 0.7537", "Hf": "0.7315 0.2754 0.7478; 0.1775 0.3904 0.7391; 0.6956 0.8316 0.7380; 0.5143 0.2031 0.6580; 0.0346 0.6580 0.6509; 0.4702 0.7549 0.6444; 0.9951 0.2053 0.6363; 0.8175 0.5747 0.5605; 0.3423 0.0215 0.5522; 0.7756 0.1242 0.5468; 0.2991 0.5724 0.5391; 0.1229 0.9402 0.4624; 0.6468 0.3881 0.4548; 0.0799 0.4911 0.4493; 0.6048 0.9379 0.4410; 0.4266 0.3074 0.3655; 0.9520 0.7562 0.3569; 0.3892 0.8532 0.3507; 0.9072 0.3095 0.3436; 0.2497 0.1246 0.2628; 0.7399 0.6739 0.2623; 0.6891 0.2333 0.2538; 0.2030 0.6764 0.2454"}}, "run_times": ["a crystal's r²SCAN+rVV10 relaxation in VASP, with steps from PET-MAD (12 atoms): 473 s on 16 vCPUs (AMD EPYC).", "a search of the faces with the learned potential PET-MAD, 2 runs (72 atoms): 205 to 261 s each on 16 vCPUs (AMD EPYC).", "a film's r²SCAN+rVV10 relaxation in VASP, with steps from PET-MAD, 8 runs (72 atoms): 981 to 2,115 s each on 16 vCPUs (AMD EPYC, Intel Xeon).", "a search of the dopants' sites with the learned potential PET-MAD, 6 runs (72 atoms): 101 to 198 s each on 32 vCPUs (AMD EPYC, Intel Xeon).", "a search of the dopants' sites with the learned potential PET-MAD, 5 runs (72 atoms): 27 to 93 s each on 8 vCPUs (AMD EPYC, Intel Xeon).", "a film's single points in VASP, in r²SCAN+rVV10, r²SCAN, PBEsol and the LDA, with Bader's charges by critic2, 4 runs (72 atoms): 1,076 to 1,849 s each on 16 vCPUs (AMD EPYC, Intel Xeon).", "a film's one-shot HSE06 single point in VASP, after one in r²SCAN+rVV10, 4 runs (72 atoms): 1,292 to 1,673 s each on 32 vCPUs (AMD EPYC, Intel Xeon).", "a crystal's single points in VASP, in r²SCAN+rVV10, r²SCAN, PBEsol and the LDA, with Bader's charges by critic2, 2 runs (6 to 12 atoms): 170 to 213 s each on 8 vCPUs (AMD EPYC).", "a crystal's one-shot HSE06 single point in VASP, after one in r²SCAN+rVV10, 3 runs (6 to 12 atoms): 135 to 283 s each on 8 vCPUs (AMD EPYC).", "a crystal's r²SCAN+rVV10 relaxation in VASP, with steps from PET-MAD (6 atoms): 218 s on 8 vCPUs (AMD EPYC).", "a crystal's single points in VASP, in r²SCAN+rVV10, r²SCAN, PBEsol and the LDA, with Bader's charges by critic2 (12 atoms): 176 s on 16 vCPUs (AMD EPYC)."]}